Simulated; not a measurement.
{"formula": "Cr2Pt9Au", "space_group": "P4/mmm", "property": "magnetic ground state among collinear orders", "method": {"name": "r²SCAN", "program": "dft", "known_error": "On metals of V to Ni other than oxides and halides in our tests, it told rightly whether a magnet has a net moment or is an antiferromagnet in 82 of 96, made strong magnets' net moments 14% too large on average, and gave moments to 13 of 22 that have no magnetic order. Its competing phases and elements may have used any of our builds. Put on one zero, their energies agreed within 0.13 meV per atom in nine of ten, but about one magnetic run in fifty ended in another state."}, "notes": ["The moments are spins alone, and a site's is that within a sphere whose radius is about 0.4 of its atom's shortest bond.", "The values with spin–orbit coupling rest on a further run, with no atom moved and the spins started along c. All the others leave it out.", "r²SCAN puts the magnetic metals Cr, Fe and Co too low in energy beside many of their compounds, so one that has been made can seem unstable, most of all where that element is among its competing phases.", "Plain r²SCAN's moments in the antiferromagnetic metals that we tested were about right where the measured ones are large, but 1 to 2 μB too high where those are about 2 μB or less. Plain r²SCAN also gives moments, small or large, to many metals that have no magnetic order."], "caution": "Some of these results are doubtful; see the notes after them.", "structure": {"cell": {"a": 3.926, "c": 11.807}, "sites": [["Cr", "2g", 0, 0, 0.334], ["Pt", "1c", 0.5, 0.5, 0], ["Pt", "2e", 0, 0.5, 0.5], ["Pt", "2h", 0.5, 0.5, 0.3375], ["Pt", "4i", 0, 0.5, 0.1753], ["Au", "1a", 0, 0, 0]], "relaxed_in": "r²SCAN", "starting_structure": "a calculated one from the Alexandria database"}, "values": {"magnetic_order": "antiferromagnetic", "kind_of_order_is_decided_in_this_method": true, "net_moment_μB_per_formula_unit": 0.0, "site_moments_μB": {"Cr": [3.13, -3.13]}, "with_spin_orbit": {"sizes_of_spin_moments_μB": {"Cr": 3.13}}, "without_it_on_the_same_k_points": {"sizes_of_spin_moments_μB": {"Cr": 3.14}}, "list_of_orders": [{"order": "the ground state's order (spins opposed in all of the Cr–Cr pairs at 3.91 Å and all at 7.95 Å)", "energy_meV_per_magnetic_atom": -25}, {"order": "spins opposed in all of the Cr–Cr pairs at 3.91 Å and none at 7.95 Å", "energy_meV_per_magnetic_atom": -24}, {"order": "spins opposed in none of the Cr–Cr pairs at 3.91 Å and all at 7.95 Å", "energy_meV_per_magnetic_atom": -9.9}, {"order": "parallel spins", "energy_meV_per_magnetic_atom": 0}]}, "ground_state": {"method": "r²SCAN", "program": "dft", "energy_above_hull_meV_per_atom": 20}, "notes_on_the_results": {"notes": ["By their coarse meshes of k-points, the list's energies can be several meV off.", "Spins are opposed in all of the Cr–Cr pairs at 3.92 Å and in none at 5.55 Å.", "This is the lowest state found from 12 collinear starts. The list's distances and energies, per Cr, are from rougher runs with fewer k-points, on the structure relaxed from parallel spins. With the two compared states relaxed and with the full k-points, this state lies 28 meV per Cr below parallel spins. The list leaves out further states, from +6.9 up."]}}